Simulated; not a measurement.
{"formula": "Ba3Nb2VO9", "space_group": "P-3m1", "property": "lattice thermal conductivity", "of": {"temperature_K": 600}, "method": {"name": "the phonons' Boltzmann equation with three-phonon, four-phonon and isotope scattering but none by spins, and wave-like tunnelling between branches, on forces from r²SCAN+U", "program": "The DFT code, phono3py 4.13 and FourPhonon 1.3, with our own scripts for the force constants", "known_error": "In our test of r²SCAN near 300 K on 44 crystals that are bonded in three dimensions, it lay typically 13% above single crystals' measured values and 50% above polycrystals', and one in ten was off by a factor of 2. None of those was a metal or a magnet, or held hydrogen."}, "notes": ["Nb and V are ordered here on sites with like surroundings, over which a real sample may mix them at random. The conductivity is the ordered model's. Scattering by disorder is left out, so the disordered alloy's may be several times lower, above all where it mixes unlike masses.", "The conductivity is a mean over directions, for the perfect lattice as it is at 0 K, whether or not that survives to this temperature.", "The force constants were fitted to the forces in 44 randomly displaced supercells, with Born charges found by perturbation theory with PBEsol+U, on the crystal as relaxed in that, with a U of 2.4 eV on V.", "The strongest bonds set the cubic forces' share, which says little of a loosely held atom.", "The carriers' medians are weighted by the heat that each mode carries, and that of the free path needn't be the product of the other two. These medians follow whichever modes still carry the heat, so more scattering can raise them.", "Branches are counted from the lowest at each wavevector.", "The phonons' mesh has 567 wavevectors, and a listed mode's share of the heat is that of all its equivalent wavevectors together. The modes nearest Γ also stand for the longer waves that the mesh misses, so their shares, and those of the lowest frequencies, depend on the mesh.", "Tunnelling between branches is in the conductivity, and is left out of the shares of the heat and of the medians.", "An element's sites are numbered in the order in which the structure lists them.", "The heat capacity and the diffusivity too are the vibrations' alone.", "Wavevectors q are in the reciprocal axes of the conventional cell.", "The remaining notes are on the crystal's structure and ground state.", "In our tests on oxides, the gap in r²SCAN with a U missed measured ones by 0.5 eV on average, and was about as often too wide as too narrow.", "r²SCAN+U can choose the wrong magnetic order, or give one to a crystal that really has none."], "caution": "The crystal's structure or ground state is in some doubt; see the notes after the results.", "structure": {"cell": {"a": 5.777, "c": 7.09}, "sites": [["Ba", "1a", 0, 0, 0], ["Ba", "2d", "1/3", "2/3", 0.3345], ["Nb", "2d", "1/3", "2/3", 0.8228], ["V", "1b", 0, 0, 0.5], ["O", "3e", 0.5, 0, 0], ["O", "6i", 0.171, 0.829, 0.6732]], "relaxed_in": "r²SCAN+U (U = 1 eV on V)", "starting_structure": "a calculated one from the Alexandria database"}, "values": {"conductivity_W_per_m_K": 3.7, "conductivity_by_axis_W_per_m_K": {"a": 3.7, "b": 3.7, "c": 3.6}, "isotopically_pure_conductivity_W_per_m_K": 3.7, "conductivity_in_100_nm_grains_W_per_m_K": 2.8, "conductivity_by_axis_within_one_100_nm_grain_W_per_m_K": {"a": 2.9, "b": 2.9, "c": 2.7}, "frequency_below_which_heat_is_carried_in_100_nm_grains_cm-1": {"50%": 85, "90%": 324}, "percent_of_heat_by_the_lowest_three_branches_in_100_nm_grains": 54, "lattice_thermal_diffusivity_mm2_per_s": 1.3, "isochoric_heat_capacity_MJ_per_m3_K": 2.86, "heat_carriers": {"median_free_path_nm": 25, "median_speed_km_per_s": 3.1, "median_lifetime_ps": 7.8, "percent_of_heat_capacity_that_carries_half_the_heat": 0.51}, "frequency_below_which_heat_is_carried_cm-1": {"50%": 62, "90%": 277}, "percent_of_heat_by_frequency_cm-1": {"0 to 50": 37, "50 to 100": 30, "100 to 150": 4, "150 to 200": 11, "200 to 250": 5, "250 to 300": 3, "300 to 350": 4, "350 to 400": 2, "over 400": 3}, "percent_of_heat_by_branch": {"1": 19, "2": 23, "3": 25, "4": 1, "5": 1, "6": 0, "7 to 45": 32}, "modes_that_carry_the_most_heat": [{"branch": 3, "at": "q = (1/9, 0, 0)", "equivalent_wavevectors": 6, "frequency_cm-1": 47, "speed_km_per_s": 6.1, "lifetime_ps": 18, "percent_of_heat": 8.3}, {"branch": 3, "at": "q = (0, 0, 1/7)", "equivalent_wavevectors": 2, "frequency_cm-1": 43, "speed_km_per_s": 6.2, "lifetime_ps": 30, "percent_of_heat": 4.8}, {"branch": 2, "at": "q = (1/9, 0, 0)", "equivalent_wavevectors": 6, "frequency_cm-1": 28, "speed_km_per_s": 3.6, "lifetime_ps": 28, "percent_of_heat": 4.6}, {"branch": 1, "at": "q = (1/9, 0, 0)", "equivalent_wavevectors": 6, "frequency_cm-1": 28, "speed_km_per_s": 3.6, "lifetime_ps": 24, "percent_of_heat": 3.9}, {"branch": 3, "at": "q = (1/9, 0, 1/7)", "equivalent_wavevectors": 6, "frequency_cm-1": 62, "speed_km_per_s": 5.7, "lifetime_ps": 10, "percent_of_heat": 3.6}, {"branch": 1, "at": "q = (0, 1/9, 1/7)", "equivalent_wavevectors": 6, "frequency_cm-1": 37, "speed_km_per_s": 3.5, "lifetime_ps": 22, "percent_of_heat": 2.8}, {"branch": 2, "at": "q = (0, 1/9, 1/7)", "equivalent_wavevectors": 6, "frequency_cm-1": 37, "speed_km_per_s": 3.5, "lifetime_ps": 21, "percent_of_heat": 2.7}, {"branch": 3, "at": "q = (0, 1/9, 1/7)", "equivalent_wavevectors": 6, "frequency_cm-1": 61, "speed_km_per_s": 5.5, "lifetime_ps": 7.9, "percent_of_heat": 2.6}], "heat_capacity_weighted_anharmonic_linewidth_percent_of_frequency": 3.9, "cubic_forces_at_classical_thermal_displacements_percent_of_harmonic": 20, "four_phonon_percent_of_heat_carrying_phonons_scattering": 9, "tunnelling_percent_of_conductivity": 16}, "ground_state": {"method": "r²SCAN+U", "program": "dft", "energy_above_hull_meV_per_atom": 0, "magnetic_order": "antiferromagnetic"}, "notes_on_the_results": {"notes": ["The forces are those of the antiferromagnetic state that was calculated, at 0 K. Its spins then have less symmetry than the crystal, so the fit averages the force constants over their domains, and misses the harmonic forces by 1.1%. Heat that the spins carry is left out, and so is their scattering of phonons. That scattering would lower the lattice's part, above all where the spins are disordered. In our test at 300 K, MnF₂, MnO and MnTe, and NiO and Fe₂O₃ with a U, came out at 0.7 to 1.4 times their measured conductivities, but Cr₂O₃ at 3.4 times.", "The conductivity would be 9% higher without four-phonon scattering, and unchanged in the relaxation-time approximation.", "Our own correction for the longest sound waves, which phono3py's mesh samples poorly, gives 14% of the conductivity.", "The grains' walls are taken to scatter every phonon. The conductivity in grains includes 0.59 W/(m K) of tunnelling, which was calculated again with the walls' scattering added to the modes' widths. The values by axis within one grain include tunnelling.", "Tunnelling isn't calculated again for the mean values without four-phonon scattering and with one isotope of each element, but is held at 0.59 W/(m K).", "By the fitted force constants, the lowest optical mode at Γ is 103 cm⁻¹, moving the atoms mostly along c, with 95% of its kinetic energy on Ba (70% on Ba1 and 25% on Ba2); and the lowest mode of the waves that double the cell, at A, is 69 cm⁻¹, moving the atoms mostly perpendicular to c, with 71% of its kinetic energy on Ba (39% on Ba1 and 32% on Ba2) and 21% on Nb. A mode can be low because its atoms are heavy, so these shares needn't show which atom is held most loosely.", "A separate calculation of its harmonic spectrum, by frozen waves, found no imaginary mode at its own wavevectors.", "The remaining notes are on the crystal's structure and ground state.", "A non-collinear magnetic order, of which none was calculated, is likely to be lower."]}, "run_times": {"this_property": ["Drawing of randomly displaced supercells: 2 s on 4 vCPUs (AMD EPYC).", "r²SCAN+U single point, 48 runs (spin-polarised): from 34 s (90 atoms, 6 k-points) to 3.7 min (150 atoms, 12 k-points) on 16 vCPUs (AMD EPYC), summing to 60 min.", "PBEsol+U single point (30 atoms, 24 k-points, spin-polarised): 21 s on 4 vCPUs (AMD EPYC).", "PBEsol+U single point, 2 runs (30 atoms, spin-polarised): 18 s (96 k-points) and 31 s (128 k-points) on 16 vCPUs (AMD EPYC).", "PBEsol+U relaxation (30 atoms, 48 k-points, spin-polarised, 5 steps): 24 s on 16 vCPUs (AMD EPYC).", "PBEsol+U single point with band energies, 3 runs (30 atoms, 96 k-points, spin-polarised): from 18 s (bands at 10 k-points) to 52 s (bands at 118 k-points) on 16 vCPUs (AMD EPYC), summing to 1.7 min.", "PBEsol+U DFPT permittivity and Born charges with their ground state (30 atoms, 72 k-points, further k-points of its own for the field's response, spin-polarised): 2.4 min on 16 vCPUs (AMD EPYC).", "phono3py and FourPhonon, phonon Boltzmann transport with three-phonon scattering and randomly sampled four-phonon processes, after a fit of force constants to given forces (15 atoms, 567 three-phonon q-points): 4.4 min on 16 vCPUs (AMD EPYC).", "Together these used 19 vCPU-hours."]}}